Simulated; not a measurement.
{"subject": "Diffusion of one Ru adatom on Ru(0001) with a quarter monolayer of Cl", "series": ["Adatoms on Ru(0001) with a quarter monolayer of Cl, in which the adatom changes", "Ru adatoms on Ru(0001), with a quarter monolayer of an adsorbate, in which the adsorbate changes"], "substrate": "The cell has Ru₆₄Cl₄ and one adatom, in 10.79 × 10.79 Å at 60°, and is 23.5 Å high. It was cut from the hcp crystal (a = 2.697 Å in r²SCAN+rVV10, and r²SCAN+rVV10's c/a of 1.577), with close-packed rows along x, and its lowest 32 atoms are held. The added element's arrangement is a chosen model, p(2×2) and begun in the hcp hollows, and wasn't compared with others, such as mixed, clustered or misfitted ones. The clean slab was relaxed in each semilocal method, also from one random shake, which found nothing lower by over 0.02 eV. The lowest site's slab was also relaxed without its adatom. It ended under that clean slab, by 0.33 eV in r²SCAN+rVV10 (with atoms moved by up to 1.6 Å), 0.39 eV in PBEsol (with atoms moved by up to 1.6 Å) and 0.29 eV in RPBE (with atoms moved by up to 1.6 Å). So there adsorption energies count from that reconstructed layer, which this cell's size may select, and whose arrangement the site may or may not share. The clean surface's other values, the changes from it and the names of places are of the first structure. No other reconstruction was tried, whatever the real face does.", "method": {"r²SCAN+rVV10": "Plane-wave PAW in the DFT code, with a cutoff of 450 eV (the middle of a smooth one), 3 × 3 k-points centred on Γ, Gaussian smearing of 0.15 eV extrapolated to zero, and a dipole correction. Spin is collinear, with a free moment. Each site and saddle is converged to 0.03 eV/Å on DFT's own forces, and each saddle's DFT curvature along its path is negative or nearly zero, unless a doubt says otherwise. Forces had an SCF tolerance of 1e-6 eV an atom, which is looser than the default. Each energy had the default, and the program's search for lower electronic states. In a magnetic slab that search keeps the order of the slab's moments.", "PBEsol": "Converged in the same way at its own lattice constant (-0.2%), with a cutoff of 420 eV. Its points began at r²SCAN+rVV10's, and it had no search of its own for other sites or paths.", "RPBE": "Converged in the same way at its own lattice constant (+1.4%), with a cutoff of 420 eV. Its points began at r²SCAN+rVV10's, and it had no search of its own for other sites or paths.", "search": "The learned potential PET-MAD-S v1.6.0 and then PET-OMAD-S v1.0.0, corrected to this case's 378 r²SCAN+rVV10 points, proposed the structures. From 10 unlike places it found 36 sites and traced 204 paths between sites. Exchange with the surface's atoms isn't covered. Every energy here is DFT's, but which sites a saddle joins, and the stability of each point in other directions, rest on that corrected potential.", "left_out": "The energies have no zero-point or thermal part, and no spin–orbit coupling. The cell is neutral, and the surface has no defects but those named."}, "known_errors": ["No measurement on a strained, capped, alloyed or partly covered metal was compared. Against 87 measured barriers on flat faces, mostly of metals, r²SCAN+rVV10's median error is 26% (0.08 eV), more often too high than too low, which misses our mark of 20%. Between cases that share an adatom or a substrate and differ by over 0.1 eV, it has the right order in 169 of 186 pairs, with a mean error of 47% of the mean difference. The measurements have errors too, and those of different laboratories sometimes differ severalfold. On the 67 that all three have, the median errors are 25% in r²SCAN+rVV10, 26% in PBEsol and 19% in RPBE.", "Against 26 measured adsorption energies of metal atoms, nearly all on metals, r²SCAN+rVV10's median error is 26% (0.53 eV; always guessing the measured median gives 15%), and it binds too strongly in 21. That misses our mark of 10%.", "A harder search from other starts, begun on another potential, was made for 24 random cases of this sort. It changed none of 31 barriers by over 0.03 eV, and 2 more had a value in only one of the searches. Rearranged structures are only met by chance, and it met one over 0.1 eV below the usual search's lowest in 1 of those cases. In one its lowest site was 1.6 eV (20%) higher.", "In 15 random cases on flat metals, two more layers with a finer k-mesh and more vacuum changed barriers by a mean of 0.01 eV (2% of their mean size) and at most 0.03 eV, and adsorption energies by a mean of 0.04 eV (1% or less of their mean size) and at most 0.14 eV. In 1 case the larger cell gave no barrier. In one more the two cells' lowest sites were unlike structures, 2.8 eV apart.", "In 11 random cases on flat metals, a wider cell changed barriers by a mean of 0.01 eV (3% of their mean size) and at most 0.07 eV, and adsorption energies by a mean of 0.04 eV (1% of their mean size) and at most 0.11 eV. In one more the two cells' lowest sites were unlike structures, 1.1 eV apart."], "meanings": "An adsorption energy is from the clean slab and the free atom, and is negative where the atom binds. A barrier for hopping is the highest saddle on the lowest route that was found from the adatom's lowest site to a copy of it, less that site's energy. A structure counts as rearranged, and not as a site, if an atom of the slab has left its place, or if the adatom lies over 2 Å below where it would touch the slab from above (by covalent radii). The capping Cl isn't counted in that height, so a site may lie between the caps or under them. At a site the Cl may have moved to the next hollow, but not off the slab.", "doubts": ["Some of these results are doubtful; see the notes after them."], "energies_eV": {"barrier for hopping, in the easiest direction": {"r²SCAN+rVV10": 0.51, "PBEsol": 0.631, "RPBE": 0.675}, "adsorption energy": {"r²SCAN+rVV10": -4.953, "PBEsol": -5.891, "RPBE": -4.596}, "adsorption energy in the rearranged structure": {"r²SCAN+rVV10": -5.097}}, "agreement_between_methods": ["The barrier for hopping spans 0.165 eV among these 3 methods, or 27% of their mean size.", "The adsorption energy spans 1.295 eV among these 3 methods, or 25% of their mean size.", "They agree on the sign of each energy that more than one of them gives."], "routes_in_r²SCAN+rVV10": {"barrier for hopping, in the easiest direction": "Routes of this height span the whole plane. On the corrected potential one of them has 13 moves, of 0.0, 1.7, 0.1, 0.6, 0.1, 1.7, 0.3, 0.2, 0.2, 0.2, 0.2, 0.3 and 0.0 Å, and advances by (5.4, 0.0) Å. A move of under 0.3 Å is the surface's own rearrangement, such as a dimer's flip."}, "sites_and_saddles_in_r²SCAN+rVV10": {"lowest site": {"nearest_neighbours_A": "1 Cl at 2.30, 1 Cl at 2.31, 2 Ru at 2.34", "height_over_the_clean_slab's_outermost_atom_A": -0.12, "most_displaced_atom_of_the_slab": "Cl, by 1.71 Å, with its neighbours 1 Ru at 2.30, 1 Ru at 2.42 Å", "adatom's_Bader_charge_e": 0.4, "adatom's_Hirshfeld_moment_muB": 0.0, "atoms_around_the_adatom_A": "Ru 0.00 0.00 0.00; Cl 1.89 -1.13 0.66; Cl -1.91 1.12 0.67; Ru 0.67 1.35 -1.79; Ru -0.86 -1.24 -1.79; Ru 2.00 -1.14 -1.76; Ru -2.11 1.21 -1.77; Ru 0.62 -0.34 -3.89; Ru 0.60 -3.50 -1.85; Ru 3.33 1.22 -1.86; Ru -0.71 3.57 -1.83; Ru -3.45 -1.15 -1.84"}, "saddle of the hop": {"energy_over_the_lowest_site_eV": 0.51, "nearest_neighbours_A": "1 Ru at 2.33, 1 Cl at 2.45, 1 Ru at 2.50, 1 Ru at 2.71", "height_over_the_clean_slab's_outermost_atom_A": -0.04, "most_displaced_atom_of_the_slab": "Cl, by 1.58 Å, with its neighbours 1 Ru at 2.47, 2 Ru at 2.48 Å", "adatom's_Bader_charge_e": 0.25, "adatom's_Hirshfeld_moment_muB": 1.87, "cell's_moment_muB": 2.66, "adatom's_rough_share_of_the_motion_along_the_path": 0.38, "atoms_around_the_adatom_A": "Ru 0.00 0.00 0.00; Ru -0.34 -1.27 -1.93; Cl -2.39 -0.35 0.43; Ru 1.05 1.26 -1.88; Ru -1.59 1.14 -1.87; Ru 2.40 -1.16 -1.84; Ru -2.97 -1.16 -1.87; Cl 3.84 -0.40 0.05; Ru -0.28 3.52 -1.90; Ru 1.05 -0.40 -3.97; Ru 1.03 -3.50 -1.93"}, "other site 1": {"energy_over_the_lowest_site_eV": 0.052, "nearest_neighbours_A": "1 Cl at 2.30, 1 Cl at 2.31, 2 Ru at 2.34", "height_over_the_clean_slab's_outermost_atom_A": -0.12, "most_displaced_atom_of_the_slab": "Cl, by 1.70 Å, with its neighbours 1 Ru at 2.30, 1 Ru at 2.42 Å", "adatom's_Bader_charge_e": 0.4, "adatom's_Hirshfeld_moment_muB": 0.0, "atoms_around_the_adatom_A": "Ru 0.00 0.00 0.00; Cl 1.88 -1.14 0.67; Cl -1.91 1.10 0.69; Ru 0.64 1.37 -1.79; Ru -0.89 -1.24 -1.78; Ru 1.98 -1.14 -1.75; Ru -2.12 1.21 -1.76; Ru 0.58 -0.34 -3.89; Ru 3.27 1.22 -1.86; Ru 0.56 -3.45 -1.85; Ru -0.74 3.58 -1.82; Ru -3.48 -1.14 -1.83"}, "other site 2": {"energy_over_the_lowest_site_eV": 0.2, "nearest_neighbours_A": "1 Ru at 2.29, 1 Cl at 2.32, 1 Ru at 2.33, 1 Ru at 2.63", "height_over_the_clean_slab's_outermost_atom_A": -0.18, "most_displaced_atom_of_the_slab": "Cl, by 1.87 Å, with its neighbours 1 Ru at 2.32, 1 Ru at 2.47 Å", "adatom's_Bader_charge_e": 0.19, "adatom's_Hirshfeld_moment_muB": 0.22, "cell's_moment_muB": 0.46, "atoms_around_the_adatom_A": "Ru 0.00 0.00 0.00; Ru -0.32 1.47 -1.73; Cl -1.98 -0.89 0.81; Ru 1.14 -1.09 -1.71; Ru -1.77 -1.03 -1.65; Ru 2.33 1.32 -1.76; Ru -3.07 1.36 -1.79; Ru -0.34 -3.37 -1.77; Ru -0.35 -0.23 -3.81; Ru 0.98 3.63 -1.78"}, "rearranged structure": {"energy_over_the_lowest_site_eV": -0.144, "nearest_neighbours_A": "1 Cl at 2.22, 1 Ru at 2.34, 1 Ru at 2.37, 1 Ru at 2.39", "height_over_the_clean_slab's_outermost_atom_A": -0.23, "most_displaced_atom_of_the_slab": "Cl, by 1.99 Å, with its neighbours 1 Ru at 2.22 Å", "adatom's_Bader_charge_e": 0.26, "adatom's_Hirshfeld_moment_muB": 0.0, "atoms_around_the_adatom_A": "Ru 0.00 0.00 0.00; Cl 0.08 0.09 2.21; Ru -0.02 1.64 -1.67; Ru 1.43 -0.87 -1.68; Ru -1.49 -0.86 -1.67; Ru 2.65 1.56 -1.75; Ru -0.03 -3.14 -1.73; Ru -2.73 1.56 -1.75; Ru -0.04 -0.01 -3.78; Cl -2.74 3.13 0.21"}}, "clean_surface": {"work_function_eV": {"r²SCAN+rVV10": 4.89, "PBEsol": 4.73, "RPBE": 4.76}, "largest_Hirshfeld_moment_of_an_atom_muB": {"r²SCAN+rVV10": 0.2, "PBEsol": 0.0, "RPBE": 0.0}}, "free_atom": {"moment_muB": {"r²SCAN+rVV10": 4.0, "PBEsol": 4.0, "RPBE": 4.0}}, "notes_on_the_results": {"doubts": ["The search in r²SCAN+rVV10 ended with a site or path that DFT hadn't converged and that might change a barrier.", "The search in r²SCAN+rVV10 stopped at its limit of paths or time, with rival routes untraced, so a barrier may be too high, and the direction that is called the easiest is only the easiest that was found.", "r²SCAN+rVV10 converged on a lower saddle than the one given, which the search's last paths don't include, so it may have missed a lower route.", "The search met a structure in which the atom has gone beneath the surface, or displaced or reacted with its atoms, and which is 0.14 eV lower in r²SCAN+rVV10. So any barriers are those of a metastable adatom, and the barrier to that structure, which wasn't calculated, may be lower.", "In r²SCAN+rVV10 a path between sites that is lower than the hop leads down into a rearranged structure, on the corrected potential. It wasn't counted as a hop, so the atom may well sink or react before it hops, and no rates are given.", "The clean slab is magnetic in r²SCAN+rVV10 (up to 0.20 μB on an atom), but not in PBEsol and RPBE. That magnetism may be an error of the functional, which its values then carry."]}, "run_times": ["r²SCAN+rVV10 relaxation of a bulk metal in the DFT code (2 atoms): 12 s on 8 vCPUs (AMD EPYC).", "r²SCAN+rVV10 relaxation of a clean slab (68 atoms): 902 s on 16 vCPUs (AMD EPYC).", "search for sites and paths on the learned potential PET-MAD-S v1.6.0 (69 atoms): 3,058 s on 8 vCPUs (AMD EPYC).", "r²SCAN+rVV10 single points that steer the search in the DFT code, 118 runs (69 atoms): 146 to 1,157 s each on 16 vCPUs (AMD EPYC, AMD EPYC 9755, Intel Xeon, Intel Xeon 6975P-C).", "search for sites and paths on the learned potential PET-OMAD-S v1.0.0, corrected to the DFT points so far, 18 runs (69 atoms): 3,173 to 10,840 s each on 16 vCPUs (AMD EPYC, Intel Xeon).", "r²SCAN+rVV10 points that settle a minimum, and its search for lower states, in the DFT code, 9 runs (69 atoms): 1,232 to 2,853 s each on 16 vCPUs (AMD EPYC, Intel Xeon, Intel Xeon 6975P-C).", "r²SCAN+rVV10 points that settle a saddle, and its search for lower states, in the DFT code, 25 runs (69 atoms): 384 to 3,189 s each on 16 vCPUs (AMD EPYC, AMD EPYC 9755, Intel Xeon, Intel Xeon 6975P-C).", "r²SCAN+rVV10 single points that steer the search in the DFT code, 6 runs (69 atoms): 12 to 19 s each on one H100.", "r²SCAN+rVV10 single point of a clean slab, with the search for lower states, in the DFT code (68 atoms): 966 s on 16 vCPUs (AMD EPYC).", "r²SCAN+rVV10 states of a free atom in the DFT code (1 atoms): 40 s on 8 vCPUs (AMD EPYC).", "PBEsol relaxation of a bulk metal in the DFT code (2 atoms): 8 s on 8 vCPUs (AMD EPYC).", "PBEsol relaxation of a clean slab, 2 runs (68 atoms): 28 to 313 s each on 16 vCPUs (Intel Xeon).", "PBEsol single point of a clean slab, with the search for lower states, in the DFT code (68 atoms): 631 s on 16 vCPUs (Intel Xeon).", "PBEsol states of a free atom in the DFT code (1 atoms): 14 s on 8 vCPUs (AMD EPYC).", "PBEsol points that settle a minimum, and its search for lower states, in the DFT code, 3 runs (69 atoms): 29 to 32 s each on one H100.", "PBEsol points that settle a saddle, and its search for lower states, in the DFT code, 4 runs (69 atoms): 31 to 70 s each on one H100.", "RPBE relaxation of a bulk metal in the DFT code (2 atoms): 8 s on 8 vCPUs (AMD EPYC).", "RPBE relaxation of a clean slab, 2 runs (68 atoms): 29 to 333 s each on 16 vCPUs (Intel Xeon).", "RPBE single point of a clean slab, with the search for lower states, in the DFT code (68 atoms): 329 s on 16 vCPUs (Intel Xeon 6975P-C).", "RPBE states of a free atom in the DFT code (1 atoms): 16 s on 8 vCPUs (AMD EPYC).", "RPBE points that settle a minimum, and its search for lower states, in the DFT code, 3 runs (69 atoms): 30 to 39 s each on one H100.", "RPBE points that settle a saddle, and its search for lower states, in the DFT code, 4 runs (69 atoms): 34 to 74 s each on one H100.", "r²SCAN+rVV10 relaxation of a clean slab (68 atoms): 16 s on one H100.", "r²SCAN+rVV10 single point of a clean slab, with the search for lower states, in the DFT code (68 atoms): 43 s on one H100.", "PBEsol relaxation of a clean slab (68 atoms): 14 s on one H100.", "PBEsol single point of a clean slab, with the search for lower states, in the DFT code (68 atoms): 19 s on one H100.", "RPBE relaxation of a clean slab (68 atoms): 17 s on one H100.", "RPBE single point of a clean slab, with the search for lower states, in the DFT code (68 atoms): 25 s on one H100."]}